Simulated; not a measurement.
{"formula": "BaAl5", "space_group": "P6/mmm", "property": "relaxed structure and formation energy", "method": {"name": "r²SCAN", "program": "dft", "known_error": "On alloys and other crystals with few anions or none in our tests, it missed measured formation enthalpies by 0.05 eV per atom and volumes by 1.5% on average. Its competing phases and elements may have used any of our builds. Put on one zero, their energies agreed within 0.13 meV per atom in nine of ten, but about one magnetic run in fifty ended in another state."}, "notes": ["A learned potential took the relaxation's first steps, and DFT finished it. No distortion of lower symmetry was looked for, except any that an order of spins or orbitals brings, so the crystal may be unstable against one.", "The hull is built from a list of measured and predicted phases of these elements, in the same method. Most of those were relaxed by a learned potential and then loosely by DFT, which in a few left the potential's cell as it was.", "The states at the Fermi level are averaged over about 0.1 eV.", "A label such as Al1 counts that element's sites, in the structure's order.", "The formation energy is relative to bcc Ba and fcc Al.", "Our list of phases has no other structure of this formula, so none was compared."], "structure": {"cell": {"a": 5.914, "c": 4.313}, "sites": [["Ba", "1a", 0, 0, 0], ["Al", "2c", "1/3", "2/3", 0], ["Al", "3g", 0.5, 0, 0.5]], "relaxed_in": "r²SCAN", "before_relaxation": {"source": "a calculated one from the Open Quantum Materials Database", "space_group": "P6/mmm", "cell": {"a": 5.937, "c": 4.345}, "sites": [["Ba", "1a", 0, 0, 0], ["Al", "2c", "1/3", "2/3", 0], ["Al", "3g", 0.5, 0, 0.5]]}}, "values": {"formation_energy_eV_per_atom": -0.157, "energy_above_hull_meV_per_atom": 76, "cohesive_energy_eV_per_atom": 3.49, "band_gap_eV": 0.0, "states_at_fermi_level_per_eV_per_atom": 0.4, "unenhanced_sommerfeld_coefficient_mJ_per_K2_per_mol_of_atoms": 0.94, "density_g_per_cm3": 3.46, "volume_Å3_per_atom": 21.77, "magnetic_order": "none", "dimensions_of_bonding": 3, "is_polar": false, "nearest_neighbours_Å": {"Al–Al": 2.75, "Ba–Al": 3.41}, "neighbours": {"Ba": "18 Al (6 at 3.41 and 12 at 3.66 Å) and 2 Ba at 4.31 Å", "Al1": "6 Al at 2.75 Å and 3 Ba at 3.41 Å", "Al2": "8 Al (4 at 2.75 and 4 at 2.96 Å) and 4 Ba at 3.66 Å [icosahedron]"}, "lowest_mixture_of_other_formulas": [{"formula": "BaAl4", "space_group": "I4/mmm", "share_of_atoms": 0.833, "formation_energy_eV_per_atom": -0.28, "structure_is_from": "the Materials Project"}, {"formula": "Al", "share_of_atoms": 0.167}], "energy_above_that_mixture_meV_per_atom": 76}, "notes_on_the_results": {"notes": ["No moments survive from a start with parallel spins."]}, "run_times": {"relaxation_and_ground_state": ["The learned potential PET-MAD, first guess at the structure, which DFT may not use (6 atoms): 14 s on 4 vCPUs (AMD EPYC).", "r²SCAN single point, 4 runs (6 atoms): from 5 s (288 k-points, light settings) to 9 s (288 k-points, spin-polarised, light settings) on 4 vCPUs (AMD EPYC), summing to 27 s.", "r²SCAN relaxation (6 atoms, 441 k-points, 4 steps): 26 s on 4 vCPUs (Intel Xeon).", "r²SCAN relaxation (6 atoms, 972 k-points, 5 steps): 8 s on 16 vCPUs (AMD EPYC).", "r²SCAN single point with band energies (6 atoms, 441 k-points, bands at 152 k-points): 16 s on 4 vCPUs (Intel Xeon).", "Together these used 7.7 vCPU-minutes."]}}